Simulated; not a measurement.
{"material": "P6/mmm LaGa₂(10-11) on I4₁md TaP(101)", "family": "joints between two conductors", "design": {"substrate": "TaP", "film": "LaGa2", "fit": 1}, "method": "One abrupt interface between two stoichiometric slabs in vacuum, at 0 K, with the film strained to the substrate. Indices are on the axes of each space group's standard setting. Each crystal was relaxed beforehand in r²SCAN+rVV10 in VASP. The learned potential PET-MAD ranked its faces and endings, and with D3 chose the arrangement, and but for magnetic metals and some other magnets set the film's thinning and inner displacements and each slab's far face, which DFT holds as they are. r²SCAN+rVV10 in our DFT code (PAW, 480 eV, dipole correction) relaxed up to 6 Å on each side of the interface, and the same atoms of each slab alone, for up to three pairs of endings. The values are those of the pair with the highest work of separation less the cost of its two cuts, which is the potential's less what the bare slabs gain in DFT.", "check_against_measurements": {"summary": "The works were compared with published values for 30 pairs. The 6 pairs of solid elements, whose values rest on estimated surface energies, were 0.27 J/m² off (root mean square), but the 24 of a metal on a carbide, nitride or boride, mostly measured as liquid drops and then raised by 28% (the median by which the solid metals' calculated surface energies exceed their liquids' measured surface tensions), were 1.3 J/m² too high on average, and their differences hardly beat predicting none (1.15 against 1.26 J/m²). The work functions of 41 faces, nearly all of elements, were 0.31 eV off, and 0.11 eV too low on average. Works between other compounds, and the distance, are unchecked. About a fifth of the library was added after this comparison: most of its magnets, ordered alloys and semimetals, every crystal of over 24 atoms, and those with Pr, Nd or a noble gas.", "properties": {"work of separation": {"bar": "missed, with an error in a change of 1.18 J/m², against a bar of 0.45 and 1.44 for predicting no change", "least_change_taken_as_resolved": "1.45 J/m²"}, "contact potential": {"bar": "missed, with an error in a change of 0.41 eV, against a bar of 0.30 and 0.82 for predicting no change", "least_change_taken_as_resolved": "0.45 eV"}}}, "warnings": ["Nothing tests how far the two crystals would react in time, or whether this interface could be grown. Other faces, endings or oxygen contents can give very different values."], "caution": "Some of these results are doubtful; see the notes after them.", "substrate": {"formula": "TaP", "space_group": "I4_1md", "lattice_lengths_A": [3.318, 3.318, 11.35], "face": "(101)", "cells_in_the_ending": 1, "outer_planes_before_relaxing": "P, Ta at 0.5 Å, Ta at 1.3 Å, P at 2.4 Å", "on_the_relaxed_bare_face": "each element's outermost atom lies at a depth of 0.0 Å for P and 0.6 Å for Ta", "bare_work_function_eV": 4.7}, "film": {"formula": "LaGa2", "space_group": "P6/mmm", "lattice_lengths_A": [4.283, 4.283, 4.457], "face": "(10-11)", "cells_in_the_ending": 1, "outer_planes_before_relaxing": "Ga, La at 0.5 Å, Ga at 1.0 Å, Ga at 2.9 Å", "on_the_relaxed_bare_face": "each element's outermost atom lies at a depth of 0.0 Å for Ga and 0.3 Å for La", "note": "The lattice lengths are the unstrained crystal's, and the bare levels the strained film's.", "bare_work_function_eV": 3.67}, "fit": "4 cells of LaGa₂(10-11) on 5 of TaP(101), with [11-2-3] along [1-1-1], in 98.1 Å² and 140 atoms; the film is strained by +3.9% and −5.0% in the plane and +0.8% along its normal", "values": {"work_of_separation_J_per_m2": 2.54, "shortest_distance_across_A": 2.66, "contact_potential_eV": -1.03}, "standard_errors": {}, "definitions": {"work_of_separation_J_per_m2": "The energy to part the interface into two relaxed slabs, with the film still strained.", "shortest_distance_across_A": "The shortest distance between an atom of the substrate and one of the film.", "contact_potential_eV": "The film's work function less the substrate's, on the bare faces that join."}, "search": ["the learned potential PET-MAD, with D3's dispersion, relaxed 32 placings of 2 pairs of endings, and has a work of separation of 2.75 J/m² for this one", "TaP ends, before relaxing and in one cell of its face, in P, Ta at 0.5 Å, Ta at 1.3 Å, P at 2.4 Å", "LaGa₂ ends, before relaxing and in one cell of its face, in Ga, La at 0.5 Å, Ga at 1.0 Å, Ga at 2.9 Å"], "other_endings": ["in the same DFT with TaP ending in P, P at 0.8 Å, Ta at 1.3 Å, Ta at 2.1 Å, which ranks 0.17 J/m² behind: contact potential −1.93 eV and work of separation 2.54 J/m², with a bare work function of 5.61 eV for TaP and Ga–P nearest across (its joined cell's furthest atom, of Ga, moved 0.49 Å)"], "bonding": "shortest distance across 2.66 Å (Ga–Ta, the film's atom first); contacts within 1.17 times their covalent radii and 0.7 Å of both atoms' shortest: Ga–Ta 18.4 per nm² at 2.66–3.38 Å, La–P 6.1 per nm² at 2.68–3.10 Å", "structure": {"cell_A": [[1.659, 5.912, 0.0], [-14.93, 5.912, 0.0], [0.0, 0.0, 40.32]], "symbols": "P Ta Ta P P Ta Ta P P Ta Ta P P Ta Ta P P Ta Ta P P Ta Ta P P Ta Ta P P Ta Ta P P Ta Ta P P Ta Ta P P Ta Ta P P Ta Ta P P Ta Ta P P Ta Ta P P Ta Ta P P Ta Ta P P Ta Ta P P Ta Ta P P Ta Ta P P Ta Ta P Ga La Ga Ga La Ga Ga La Ga Ga La Ga Ga La Ga Ga La Ga Ga La Ga Ga La Ga Ga La Ga Ga La Ga Ga La Ga Ga La Ga Ga La Ga Ga La Ga Ga La Ga Ga La Ga Ga La Ga Ga La Ga Ga La Ga Ga La Ga", "substrate_atoms": 80, "positions_from_the_learned_potential_A": [[-9.97, 7.69, 7.28], [-13.27, 5.64, 8.52], [-11.61, 8.19, 9.14], [-9.95, 10.06, 9.62], [-9.95, 6.89, 10.55], [-11.61, 10.48, 11.54], [-11.61, 7.31, 12.36], [-9.95, 9.13, 12.88], [-9.95, 5.94, 13.67], [-11.62, 9.55, 14.74], [-11.62, 6.36, 15.53], [-9.96, 8.2, 16.07], [-11.61, 10.91, 16.89], [-11.63, 8.64, 17.93], [-11.51, 5.4, 18.7], [-9.98, 7.27, 19.13], [-6.65, 7.69, 7.28], [-9.95, 5.64, 8.52], [-8.29, 8.19, 9.14], [-8.29, 4.15, 9.62], [-6.64, 6.89, 10.55], [-9.95, 4.57, 11.54], [-8.29, 7.31, 12.36], [-6.64, 9.13, 12.88], [-6.64, 5.94, 13.67], [-8.29, 9.55, 14.73], [-8.29, 6.38, 15.52], [-6.63, 8.2, 16.09], [-9.94, 5.01, 16.83], [-8.28, 8.67, 17.93], [-8.22, 5.53, 18.54], [-6.65, 7.33, 19.3], [-3.33, 7.69, 7.28], [-6.63, 5.64, 8.52], [-4.98, 8.19, 9.14], [-4.98, 4.15, 9.62], [-3.32, 6.89, 10.55], [-6.63, 4.57, 11.54], [-4.98, 7.31, 12.36], [-4.98, 3.21, 12.88], [-3.32, 5.94, 13.67], [-6.63, 3.63, 14.72], [-4.97, 6.38, 15.52], [-4.98, 2.28, 16.06], [-6.63, 4.99, 16.78], [-6.61, 2.75, 17.93], [-5.05, 5.51, 18.55], [-3.26, 7.26, 19.23], [-13.28, 7.69, 7.28], [0.0, 5.64, 8.52], [-0.0, 2.28, 9.14], [-13.27, 10.06, 9.62], [-13.27, 6.89, 10.55], [0.0, 4.57, 11.54], [0.0, 1.4, 12.36], [-13.27, 9.13, 12.88], [-13.27, 5.94, 13.67], [0.0, 3.64, 14.74], [0.0, 0.43, 15.54], [-13.28, 8.19, 16.06], [-0.01, 4.98, 16.89], [-0.02, 2.69, 17.93], [-13.28, 11.23, 18.82], [-13.27, 7.11, 18.94], [-1.67, 1.77, 7.28], [-3.32, 5.64, 8.52], [-3.32, 2.28, 9.14], [-1.66, 4.15, 9.62], [-1.66, 0.97, 10.55], [-3.32, 4.57, 11.54], [-3.32, 1.4, 12.36], [-1.66, 3.21, 12.88], [-0.0, 5.94, 13.67], [-3.32, 3.63, 14.72], [-1.66, 6.35, 15.53], [-1.65, 2.27, 16.05], [-3.33, 4.99, 16.83], [-3.33, 2.71, 17.88], [-1.75, 5.35, 18.71], [-1.69, 1.2, 18.94], [-2.36, 2.94, 33.04], [-4.54, 5.21, 32.75], [-4.41, 1.89, 32.26], [-2.53, 5.93, 30.52], [-2.36, 2.65, 29.82], [-4.58, 5.3, 29.38], [-4.47, 3.55, 27.6], [-2.59, 6.17, 27.05], [-2.37, 2.88, 26.5], [-4.73, 7.05, 24.77], [-4.51, 3.77, 24.09], [-2.61, 6.31, 23.74], [-2.3, 4.67, 21.84], [-4.8, 7.17, 21.57], [-4.15, 3.82, 20.44], [-13.15, 8.85, 33.04], [-0.39, 5.21, 32.75], [-0.26, 1.89, 32.26], [-0.04, 0.02, 30.52], [-13.14, 8.57, 29.82], [-0.43, 5.3, 29.38], [-0.32, 3.55, 27.6], [-0.1, 0.26, 27.05], [-13.15, 8.8, 26.5], [-2.22, 1.11, 24.82], [-0.31, 3.79, 24.19], [-0.13, 0.48, 23.7], [-13.27, 10.76, 21.76], [-2.31, 1.45, 21.57], [-0.26, 3.9, 20.55], [-9.0, 8.85, 33.04], [-12.83, 5.21, 32.75], [-11.04, 7.8, 32.26], [-10.82, 5.93, 30.52], [-8.99, 8.57, 29.82], [-12.88, 5.3, 29.38], [-11.11, 9.47, 27.6], [-10.88, 6.17, 27.05], [-9.0, 8.8, 26.5], [-13.01, 6.98, 24.85], [-11.16, 9.7, 24.21], [-10.92, 6.35, 23.72], [-11.0, 4.7, 21.84], [-12.96, 7.44, 21.6], [-11.29, 9.87, 20.52], [-6.51, 2.94, 33.04], [-8.69, 5.21, 32.75], [-6.89, 7.8, 32.26], [-6.67, 5.93, 30.52], [-6.5, 2.65, 29.82], [-8.73, 5.3, 29.38], [-8.62, 3.55, 27.6], [-6.74, 6.17, 27.05], [-6.52, 2.88, 26.5], [-8.83, 6.98, 24.82], [-8.66, 3.76, 24.07], [-6.76, 6.16, 23.73], [-6.64, 4.37, 20.58], [-8.75, 7.22, 21.58], [-9.13, 3.92, 20.44]], "relaxed_positions_A": [[-9.97, 7.69, 7.28], [-13.27, 5.64, 8.52], [-11.61, 8.19, 9.14], [-9.95, 10.06, 9.62], [-9.95, 6.89, 10.55], [-11.61, 10.48, 11.54], [-11.61, 7.31, 12.36], [-9.95, 9.13, 12.88], [-9.95, 5.94, 13.67], [-11.62, 9.57, 14.76], [-11.62, 6.37, 15.54], [-9.96, 8.2, 16.08], [-11.6, 10.91, 16.92], [-11.62, 8.65, 17.96], [-11.49, 5.41, 18.73], [-9.95, 7.28, 19.12], [-6.65, 7.69, 7.28], [-9.95, 5.64, 8.52], [-8.29, 8.19, 9.14], [-8.29, 4.15, 9.62], [-6.64, 6.89, 10.55], [-9.95, 4.57, 11.54], [-8.29, 7.31, 12.36], [-6.64, 9.13, 12.88], [-6.64, 5.94, 13.67], [-8.29, 9.56, 14.75], [-8.29, 6.39, 15.52], [-6.62, 8.2, 16.1], [-9.93, 5.02, 16.85], [-8.27, 8.69, 17.95], [-8.19, 5.56, 18.55], [-6.66, 7.36, 19.37], [-3.33, 7.69, 7.28], [-6.63, 5.64, 8.52], [-4.98, 8.19, 9.14], [-4.98, 4.15, 9.62], [-3.32, 6.89, 10.55], [-6.63, 4.57, 11.54], [-4.98, 7.31, 12.36], [-4.98, 3.21, 12.88], [-3.32, 5.94, 13.67], [-6.63, 3.64, 14.73], [-4.97, 6.39, 15.52], [-4.97, 2.28, 16.08], [-6.62, 4.99, 16.81], [-6.61, 2.78, 17.98], [-5.05, 5.53, 18.57], [-3.26, 7.25, 19.24], [-13.28, 7.69, 7.28], [0.0, 5.64, 8.52], [-0.0, 2.28, 9.14], [-13.27, 10.06, 9.62], [-13.27, 6.89, 10.55], [0.0, 4.57, 11.54], [0.0, 1.4, 12.36], [-13.27, 9.13, 12.88], [-13.27, 5.94, 13.67], [0.0, 3.65, 14.75], [-0.0, 0.43, 15.56], [-13.29, 8.19, 16.08], [-0.01, 4.97, 16.92], [-0.03, 2.7, 17.99], [-13.28, 11.2, 18.86], [-13.27, 7.09, 18.95], [-1.67, 1.77, 7.28], [-3.32, 5.64, 8.52], [-3.32, 2.28, 9.14], [-1.66, 4.15, 9.62], [-1.66, 0.97, 10.55], [-3.32, 4.57, 11.54], [-3.32, 1.4, 12.36], [-1.66, 3.21, 12.88], [0.0, 5.94, 13.67], [-3.31, 3.65, 14.74], [-1.65, 6.36, 15.54], [-1.65, 2.27, 16.06], [-3.33, 5.0, 16.86], [-3.33, 2.73, 17.91], [-1.77, 5.33, 18.75], [-1.7, 1.16, 18.95], [-2.39, 2.98, 33.13], [-4.57, 5.26, 32.84], [-4.44, 1.93, 32.35], [-2.56, 5.97, 30.61], [-2.39, 2.7, 29.91], [-4.61, 5.34, 29.47], [-4.5, 3.6, 27.69], [-2.62, 6.21, 27.14], [-2.4, 2.92, 26.59], [-4.74, 7.19, 24.78], [-4.53, 3.82, 24.09], [-2.61, 6.32, 23.82], [-2.33, 4.74, 21.85], [-4.79, 7.16, 21.6], [-4.24, 3.79, 20.48], [-13.18, 8.89, 33.13], [-0.42, 5.26, 32.84], [-0.29, 1.93, 32.35], [-0.07, 0.06, 30.61], [-13.17, 8.61, 29.91], [-0.47, 5.34, 29.47], [-0.36, 3.6, 27.69], [-0.13, 0.3, 27.14], [-13.18, 8.84, 26.59], [-2.24, 1.23, 24.83], [-0.33, 3.84, 24.21], [-0.15, 0.49, 23.8], [-13.28, 10.85, 21.79], [-2.29, 1.53, 21.56], [-0.27, 3.89, 20.62], [-9.03, 8.89, 33.13], [-12.86, 5.26, 32.84], [-11.07, 7.84, 32.35], [-10.85, 5.97, 30.61], [-9.02, 8.61, 29.91], [-12.91, 5.34, 29.47], [-11.14, 9.51, 27.69], [-10.91, 6.21, 27.14], [-9.04, 8.84, 26.59], [-13.02, 7.12, 24.85], [-11.19, 9.75, 24.23], [-10.94, 6.33, 23.84], [-10.99, 4.83, 21.83], [-13.03, 7.54, 21.58], [-11.28, 9.89, 20.57], [-6.54, 2.98, 33.13], [-8.72, 5.26, 32.84], [-6.92, 7.84, 32.35], [-6.71, 5.97, 30.61], [-6.54, 2.7, 29.91], [-8.76, 5.34, 29.47], [-8.65, 3.6, 27.69], [-6.77, 6.21, 27.14], [-6.55, 2.92, 26.59], [-8.87, 7.16, 24.81], [-8.67, 3.86, 24.07], [-6.78, 6.28, 23.83], [-6.67, 4.37, 20.67], [-8.81, 7.31, 21.6], [-9.13, 3.94, 20.44]], "largest_force_eV_per_A": 0.038}, "notes_on_the_results": {"warnings": ["TaP has few states at its Fermi level, which its faces, strain or doping can therefore move, and it's calculated without spin–orbit coupling.", "The joined cell has rearranged, moving an atom of Ga in LaGa₂ by 1.3 Å, and another search could end elsewhere."]}, "run_times": ["structure search with the learned potential PET-MAD and D3 (140 atoms): 137 s on 16 vCPUs (Intel Xeon).", "r²SCAN+rVV10 relaxation of a slab in our DFT code, 5 runs (60 to 140 atoms): 144 to 840 s each on 16 vCPUs (Intel Xeon).", "r²SCAN+rVV10 single point of a slab in our DFT code, 2 runs (140 atoms): 386 to 537 s each on 60 vCPUs (Intel Xeon).", "r²SCAN+rVV10 single point of a slab in our DFT code, 4 runs (60 to 80 atoms): 260 to 365 s each on 16 vCPUs (Intel Xeon)."]}